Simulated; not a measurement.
{"formula": "HfTi3As2P2", "space_group": "P3m1", "property": "optical response and colour of a metal", "method": {"name": "r²SCAN", "program": "dft", "known_error": "In our tests on 21 metals, its reflectance near 633 nm missed the measured one by 4 percentage points in the median, but by 19 to 28 in copper, TiN and AuAl₂, and in an earlier test by 38 in VN."}, "notes": ["The spectrum is that of independent particles, without local fields or spin–orbit coupling. The free electrons' damping isn't calculated, but taken as 0.1 eV. The transitions between bands are smeared by 0.1 eV, and their lifetimes, which would smooth peaks and dips, are left out.", "A reflectance is a flat surface's at normal incidence, and the colour is that of its mirror reflection in daylight. They and ε are means over polarisations. The film is free-standing and has that mean ε, and the sunlight is AM1.5G. The sphere is far smaller than the wavelength, and a value for a range is a mean over photon energy.", "The lowest plasmon is taken as the first energy at which ε₁ rises through zero with an ε₂ under 2, or under 5 if that zero is sharp. The strongest peak of energy loss can lie far higher. Over 8 eV ε₁ often grazes zero, so the plasmon can be many eV wide, and another zero could have counted. Its energy hasn't been tested against measurement."], "structure": {"cell": {"a": 3.599, "c": 12.033}, "sites": [["Hf", "1a", 0, 0, 0], ["Ti", "1a", 0, 0, 0.282], ["Ti", "1b", "1/3", "2/3", 0.4987], ["Ti", "1b", "1/3", "2/3", 0.7702], ["As", "1a", 0, 0, 0.6344], ["As", "1b", "1/3", "2/3", 0.1465], ["P", "1c", "2/3", "1/3", 0.3904], ["P", "1c", "2/3", "1/3", 0.8774]], "relaxed_in": "r²SCAN", "starting_structure": "a calculated one from the Open Quantum Materials Database"}, "values": {"unscreened_plasma_energy_of_free_electrons_eV": 2.64, "least_unscreened_plasma_energy_over_polarisations_eV": 2.01, "polarisation_of_plasmon_and_onset": "across c", "lowest_plasmon_eV": 19.63, "interband_onset_eV": null, "reflectance_percent": {"450 nm": 45, "550 nm": 48, "633 nm": 51, "650 nm": 51}, "permittivity_at_633_nm": {"ε1": 1.7, "ε2": 21}, "interband_ε2": {"0.5 eV": 47, "0.75 eV": 40, "1 eV": 34, "1.25 eV": 28, "1.5 eV": 23, "2 eV": 20, "3 eV": 16, "5 eV": 9.4}, "colour_CIELAB": {"L*": 75, "a*": 2, "b*": 3, "C*": 3}, "sunlight_absorbed_by_an_opaque_piece_percent": 47, "daylight_through_a_10_nm_film_percent": 27, "width_of_hyperbolic_range_eV": 0.0, "absorption_of_a_small_sphere_in_water_um2_per_um3": {"400 to 700 nm": 13, "700 to 1350 nm": 5.4}, "mean_interband_ε2_from_800_to_2500_nm": 34}, "ground_state": {"method": "r²SCAN", "program": "dft", "energy_above_hull_meV_per_atom": 5, "magnetic_order": "none"}, "notes_on_the_results": {"notes": ["The free electrons' plasma energy is 2.64 eV (2.9 across c and 2.0 along c). The plasmon is given for light polarised across c, where the crystal conducts best. That polarisation's ε₁ first rises through zero at 0.62 eV, but with an ε₂ of 46 that is too damped to count as a plasmon. The lowest zero that is sharp, or has little loss, is the plasmon at 19.63 eV.", "For light polarised across c, the ε₂ of the transitions between bands is already over 1 at 0.3 eV, the lowest energy that is looked at, so no onset is given. A clear window, in which it stays under 1 just above the plasmon, is looked for only where the plasmon lies under 5 eV.", "At 633 nm, by axis, ε is 3.2 + 15i across c and −1.4 + 32i along c. Depending on the polarisation, it reflects 46% across c and 62% along c, a contrast of 16 points.", "The absorption of a small sphere of it in water has no strong, clear peak between 0.5 and 5 eV, but rises to 55 μm² per μm³ by 5 eV. The sphere's plasmon needs ε₁ near −3.5 and a small ε₂.", "From 1.94 eV to 2.97 eV, ε₁ is negative for one polarisation and positive for another, and that is the widest of several such stretches. But to count as hyperbolic it has to be larger in size than ε₂ in both, and no such range is 0.05 eV wide. Within that stretch it comes nearest at 2.56 eV, where ε is 7.0 + 14i across c and −3.9 + 15i along c."]}, "run_times": {"this_property": ["r²SCAN single point with independent-particle optics (8 atoms, 576 k-points, 114 bands, k·p interpolation between the k-points): 94 s on 4 vCPUs (AMD EPYC)."]}}